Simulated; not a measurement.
{"series": "Permittivity and gap: perovskite BaTiO₃ with n times 1 Sr for Ba and 1 Zr for Ti, with its cations in a quasi-random order, stress-free", "what_changes": "the share", "about": "These values are gathered from the members' own records, and the series may have further members that aren't given here. A pair of members is compared in the methods that have both. The methods disagree on it if two put it in opposite orders, each by more than any stated margin, and it's otherwise too close to tell if one is within that margin. Signs are counted likewise. A percentage is null where the mean size is within the margin. Agreement between methods doesn't show that they're right.", "quantities": [{"quantity": "1000 over the mean static permittivity", "methods_and_checks": [{"for": ["n = 0"], "about": "DFT in VASP at 0 K, in small ordered cells, from structures that the learned potential PET-MAD proposed. Each functional has its own relaxations. A ferroelectric cell's permittivity is that of one frozen domain. So a dopant or strain that makes it more polar can lower it here, and yet raise it at room temperature, by bringing the Curie point nearer. No such permittivity has a check against measurements. Of the checks against measurements that bear on such cells, r²SCAN+rVV10 passed 2 and missed 2, as the members' records say."}, {"for": ["n = 1 in 8 formula units, Ba₇SrTi₇ZrO₂₄", "n = 2 in 8 formula units, Ba₆Sr₂Ti₆Zr₂O₂₄", "n = 4 in 8 formula units, Ba₄Sr₄Ti₄Zr₄O₂₄"], "about": "DFT in VASP at 0 K, in small ordered cells, from structures that the learned potential PET-MAD proposed. Each functional has its own relaxations. A ferroelectric cell's permittivity is that of one frozen domain. So a dopant or strain that makes it more polar can lower it here, and yet raise it at room temperature, by bringing the Curie point nearer. No such permittivity has a check against measurements. Of the checks against measurements that bear on such cells, r²SCAN+rVV10 passed 2 and missed 3, as the members' records say. It missed the check of changes with doping and alloying. A doped cell is one arrangement in one shape of cell, either of which can decide the sign of a change."}, {"for": ["n = 6 in 8 formula units, Ba₂Sr₆Ti₂Zr₆O₂₄"], "about": "DFT in VASP at 0 K, in small ordered cells, from structures that the learned potential PET-MAD proposed. Each functional has its own relaxations. A ferroelectric cell's permittivity is that of one frozen domain. So a dopant or strain that makes it more polar can lower it here, and yet raise it at room temperature, by bringing the Curie point nearer. No such permittivity has a check against measurements. Of the checks against measurements that bear on such cells, r²SCAN+rVV10 passed 2 and missed 1, as the members' records say. It missed the check of changes with doping and alloying. A doped cell is one arrangement in one shape of cell, either of which can decide the sign of a change."}], "members": [{"member": "n = 0", "note": "Its own record lists a doubt.", "r²SCAN+rVV10": 20.5, "PBEsol": 17.9, "LDA": 11.2}, {"member": "n = 1 in 8 formula units, Ba₇SrTi₇ZrO₂₄", "note": "By formal charges, its ions' shifts give a polarisation in µC/cm² of 21.3 in r²SCAN+rVV10, 21.6 in PBEsol and 18.4 in the LDA. Its own record lists a doubt.", "r²SCAN+rVV10": 23.0, "PBEsol": 20.8, "LDA": 16.7}, {"member": "n = 2 in 8 formula units, Ba₆Sr₂Ti₆Zr₂O₂₄", "note": "As the cell repeats, its added Sr and Zr atoms form endless rows of sites under 4 Å apart. By formal charges, its ions' shifts give a polarisation in µC/cm² of 21.7 in r²SCAN+rVV10, 23.2 in PBEsol and 20.6 in the LDA. Its own record lists a doubt.", "r²SCAN+rVV10": 22.4, "PBEsol": 19.8, "LDA": 16.5}, {"member": "n = 4 in 8 formula units, Ba₄Sr₄Ti₄Zr₄O₂₄", "note": "As the cell repeats, its added Sr and Zr atoms form an endless network of sites under 4 Å apart. By formal charges, its ions' shifts give a polarisation in µC/cm² of 13 in r²SCAN+rVV10, 14.4 in PBEsol and 12.4 in the LDA. Its own record lists a doubt.", "r²SCAN+rVV10": 16.4, "PBEsol": 14.4, "LDA": 15.9}, {"member": "n = 6 in 8 formula units, Ba₂Sr₆Ti₂Zr₆O₂₄", "note": "As the cell repeats, its remaining Ba and Ti atoms form endless rows of sites under 4 Å apart. Its own record lists a doubt."}]}, {"quantity": "the permittivity between fields of ±1 MV/cm along the most polarisable axis", "methods_and_checks": [{"for": ["n = 0"], "about": "DFT in VASP at 0 K, in small ordered cells, from structures that the learned potential PET-MAD proposed. Each functional has its own relaxations. Of the checks against measurements that bear on such cells, r²SCAN+rVV10 passed none and missed 1, as the members' records say."}, {"for": ["n = 1 in 8 formula units, Ba₇SrTi₇ZrO₂₄", "n = 2 in 8 formula units, Ba₆Sr₂Ti₆Zr₂O₂₄", "n = 4 in 8 formula units, Ba₄Sr₄Ti₄Zr₄O₂₄"], "about": "DFT in VASP at 0 K, in small ordered cells, from structures that the learned potential PET-MAD proposed. Each functional has its own relaxations. Of the checks against measurements that bear on such cells, r²SCAN+rVV10 passed none and missed 1, as the members' records say. A doped cell is one arrangement in one shape of cell, either of which can decide the sign of a change."}, {"for": ["n = 6 in 8 formula units, Ba₂Sr₆Ti₂Zr₆O₂₄"], "about": "DFT in VASP at 0 K, in small ordered cells, from structures that the learned potential PET-MAD proposed. Each functional has its own relaxations. For such cells it has no check against measurements. A doped cell is one arrangement in one shape of cell, either of which can decide the sign of a change."}], "members": [{"member": "n = 0", "note": "The field switches it in the LDA. Its own record lists a doubt.", "r²SCAN+rVV10": 53.4, "PBEsol": 66.4, "LDA": 259.0}, {"member": "n = 1 in 8 formula units, Ba₇SrTi₇ZrO₂₄", "note": "Its own record lists a doubt.", "r²SCAN+rVV10": 45.2, "PBEsol": 50.6, "LDA": 118.0}, {"member": "n = 2 in 8 formula units, Ba₆Sr₂Ti₆Zr₂O₂₄", "note": "As the cell repeats, its added Sr and Zr atoms form endless rows of sites under 4 Å apart. The field switches it in the LDA. Its own record lists a doubt.", "r²SCAN+rVV10": 54.6, "PBEsol": 64.3, "LDA": 181.0}, {"member": "n = 4 in 8 formula units, Ba₄Sr₄Ti₄Zr₄O₂₄", "note": "As the cell repeats, its added Sr and Zr atoms form an endless network of sites under 4 Å apart. The field switches it in the LDA. Its own record lists a doubt.", "r²SCAN+rVV10": 63.4, "PBEsol": 74.4, "LDA": 136.0}, {"member": "n = 6 in 8 formula units, Ba₂Sr₆Ti₂Zr₆O₂₄", "note": "As the cell repeats, its remaining Ba and Ti atoms form endless rows of sites under 4 Å apart. Its own record lists a doubt."}]}, {"quantity": "the gap, in eV", "methods_and_checks": [{"for": ["n = 0"], "about": "DFT in VASP at 0 K, in small ordered cells, from structures that the learned potential PET-MAD proposed. Each functional has its own relaxations, but for the hybrids and any G₀W₀, which are on the r²SCAN+rVV10 structures. Of the checks against measurements that bear on such cells, HSE06 passed 1 and missed none, as the members' records say."}, {"for": ["n = 1 in 8 formula units, Ba₇SrTi₇ZrO₂₄", "n = 2 in 8 formula units, Ba₆Sr₂Ti₆Zr₂O₂₄", "n = 4 in 8 formula units, Ba₄Sr₄Ti₄Zr₄O₂₄", "n = 6 in 8 formula units, Ba₂Sr₆Ti₂Zr₆O₂₄"], "about": "DFT in VASP at 0 K, in small ordered cells, from structures that the learned potential PET-MAD proposed. Each functional has its own relaxations, but for the hybrids and any G₀W₀, which are on the r²SCAN+rVV10 structures. Of the checks against measurements that bear on such cells, HSE06 passed 1 and missed none, as the members' records say. A doped cell is one arrangement in one shape of cell, either of which can decide the sign of a change."}], "members": [{"member": "n = 0", "note": "Its own record lists a doubt.", "r²SCAN+rVV10": 2.75, "PBEsol": 2.32, "LDA": 2.13, "HSE06": 3.87, "dielectric-dependent hybrid": 3.88, "G₀W₀": 4.3}, {"member": "n = 1 in 8 formula units, Ba₇SrTi₇ZrO₂₄", "note": "Its own record lists a doubt.", "r²SCAN+rVV10": 2.85, "PBEsol": 2.43, "LDA": 2.28, "HSE06": 3.97, "dielectric-dependent hybrid": 4.03}, {"member": "n = 2 in 8 formula units, Ba₆Sr₂Ti₆Zr₂O₂₄", "note": "As the cell repeats, its added Sr and Zr atoms form endless rows of sites under 4 Å apart. Its own record lists a doubt.", "r²SCAN+rVV10": 2.84, "PBEsol": 2.41, "LDA": 2.33, "HSE06": 3.96, "dielectric-dependent hybrid": 4.09}, {"member": "n = 4 in 8 formula units, Ba₄Sr₄Ti₄Zr₄O₂₄", "note": "As the cell repeats, its added Sr and Zr atoms form an endless network of sites under 4 Å apart. Its own record lists a doubt.", "r²SCAN+rVV10": 3.04, "PBEsol": 2.65, "LDA": 2.59, "HSE06": 4.18, "dielectric-dependent hybrid": 4.38}, {"member": "n = 6 in 8 formula units, Ba₂Sr₆Ti₂Zr₆O₂₄", "note": "As the cell repeats, its remaining Ba and Ti atoms form endless rows of sites under 4 Å apart. Its own record lists a doubt.", "r²SCAN+rVV10": 3.36, "PBEsol": 2.95, "LDA": 2.93, "HSE06": 4.49, "dielectric-dependent hybrid": 4.79}], "agreement": {"margin": 0.02, "all methods": {"on_each_member's_sign": {"agree": 5, "disagree": 0}, "on_each_pair's_order": {"agree": 9, "disagree": 0, "too_close_to_tell": 1}}, "PBEsol against r²SCAN+rVV10": {"on_each_member's_sign": {"agree": 5, "disagree": 0}, "on_each_pair's_order": {"agree": 9, "disagree": 0, "too_close_to_tell": 1}, "mean_difference": -0.416, "mean_absolute_difference_as_percent_of_the_mean_size": 14.0, "mean_absolute_difference_in_changes_between_members_as_percent_of_their_mean_size": 7.0}, "LDA against r²SCAN+rVV10": {"on_each_member's_sign": {"agree": 5, "disagree": 0}, "on_each_pair's_order": {"agree": 9, "disagree": 0, "too_close_to_tell": 1}, "mean_difference": -0.516, "mean_absolute_difference_as_percent_of_the_mean_size": 17.4, "mean_absolute_difference_in_changes_between_members_as_percent_of_their_mean_size": 35.2}, "HSE06 against r²SCAN+rVV10": {"on_each_member's_sign": {"agree": 5, "disagree": 0}, "on_each_pair's_order": {"agree": 9, "disagree": 0, "too_close_to_tell": 1}, "mean_difference": 1.13, "mean_absolute_difference_as_percent_of_the_mean_size": 37.9, "mean_absolute_difference_in_changes_between_members_as_percent_of_their_mean_size": 3.5}, "dielectric-dependent hybrid against r²SCAN+rVV10": {"on_each_member's_sign": {"agree": 5, "disagree": 0}, "on_each_pair's_order": {"agree": 9, "disagree": 0, "too_close_to_tell": 1}, "mean_difference": 1.27, "mean_absolute_difference_as_percent_of_the_mean_size": 42.7, "mean_absolute_difference_in_changes_between_members_as_percent_of_their_mean_size": 53.5}}}]}